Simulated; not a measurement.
{"material": "amorphous Ge₃₂As₇Se₆₁", "family": "infrared chalcogenide glasses", "design": {"base": "Se", "second": "Ge", "second_percent": 32, "third": "As", "third_percent": 7, "fourth": null, "fourth_percent": 0}, "nominal_atomic_percent": {"As": 7.0, "Ge": 32.0, "Se": 61.0}, "method": "One cell of this glass, which learned potentials quenched from the melt and DFT then relaxed. One cell's values scatter about the glass's. The melts were cooled under a load, which was chosen to bring six trial glasses near their measured densities. So fast a quench leaves more disorder than a real glass has, and the composition may really crystallise or unmix. VASP then calculated the cells in r²SCAN+rVV10 at one k-point, without spin. A cell counts as relaxed if no force is over 0.15 eV/Å. A learned potential proposes how the ions follow a strain or a field, and directions in which it slides are pinned. That can leave one cell's modulus a fifth too high. The moduli are Voigt's averages, an upper bound. Neighbours are counted within 0.4 Å of the sum of their covalent radii but not across four-membered rings, and their means are over the atoms. The mean bond length averages each kind of bond's median. The formation energy is from the elements' crystals and molecules, whose runs had their own cutoff and k-meshes, with no correction. The electrons' responses are plain r²SCAN's. The spectrum is of independent electrons on a finer mesh, with the empty bands raised by HSE06's shift. Tauc's line is fitted where α is 100,000 to 400,000 per cm. The index is at 1550 nm, from that spectrum alone. The index leaves out the defects' absorption, below the Tauc gap or under 0.25 eV in r²SCAN. A nearly gapless cell's index can be a fifth from the others'.", "check_against_measurements": {"summary": "Against measurements on chalcogenide films and glasses, this method's mean error, and its root-mean-square error in a change, were: density 3% low and 4% (32 cases, and 1 with no value); Young's modulus 14% low and 20% (32 cases); index 7% high and 11% (18 cases); dielectric constant κ 4% high and 24% (8 cases, and 2 with no value); Tauc gap 22% low and 29% (27 cases). Over amorphous materials of all sorts, they were 1% high and 2% for 50 bond lengths, and 1% high and 13% for 53 coordination numbers. Between like materials the Tauc gap did no better than predicting no change. There were too few cases to judge dielectric constant κ. No formation energy or thermal conductivity was compared.", "properties": {"density": {"bar": "met", "least_change_taken_as_resolved": "10%"}, "Young's modulus": {"bar": "missed, with an error in a change of 20%, against a bar of 13% and 44% for predicting no change", "least_change_taken_as_resolved": "22%"}, "refractive index": {"bar": "missed, with an error in a change of 11%, against a bar of 3.5% and 22% for predicting no change", "least_change_taken_as_resolved": "13%"}, "mean bond length": {"bar": "missed, with an error in a change of 2.7% among films, against a bar of 2% and 22% for predicting no change", "least_change_taken_as_resolved": "4%"}, "mean coordination number": {"bar": "missed, with an error in a change of 13% (15% among films), against a bar of 10% and 69% for predicting no change", "least_change_taken_as_resolved": "17%"}}, "failed": {"Tauc gap, between like materials": "an error in a change of 29%, against a bar of 9% and 24% for predicting no change"}}, "atoms_in_the_cell": {"As": 8, "Ge": 32, "Se": 61}, "density_g_per_cm3": 4.294, "youngs_modulus_gpa": 16.469, "mean_coordination": 2.693, "mean_bond_length_angstrom": 2.403, "formation_energy_ev_per_atom": -0.163, "bulk_modulus_gpa": 14.067, "shear_modulus_gpa": 6.311, "failures": [], "structure_from_the_learned_potential": {"cubic_cell_side_angstrom": 14.32, "positions_angstrom": {"As": [[13.536, 8.386, 0.816], [12.637, 2.252, 0.92], [11.676, 10.22, 0.753], [0.463, 6.281, 9.994], [1.769, 5.823, 2.773], [7.02, 7.08, 13.468], [0.578, 3.31, 0.554], [5.558, 13.154, 13.861]], "Ge": [[12.16, 0.732, 4.093], [12.16, 8.539, 8.701], [11.654, 11.531, 2.926], [1.745, 0.532, 9.513], [2.421, 2.706, 12.112], [1.013, 8.677, 9.627], [3.527, 12.938, 1.886], [6.703, 10.997, 13.548], [10.613, 2.629, 12.997], [4.553, 4.979, 12.288], [10.454, 8.31, 6.997], [6.22, 8.196, 5.989], [9.065, 4.778, 6.084], [9.389, 9.647, 14.026], [11.477, 8.155, 4.804], [3.318, 7.185, 7.528], [5.823, 4.989, 1.869], [7.616, 10.472, 10.47], [5.537, 4.585, 5.521], [2.646, 3.669, 7.832], [4.329, 1.795, 3.397], [3.479, 14.023, 6.386], [3.719, 6.384, 1.215], [14.286, 0.343, 7.144], [2.347, 9.465, 2.227], [7.416, 13.894, 9.291], [11.829, 4.322, 4.771], [5.929, 11.365, 6.933], [9.798, 1.292, 6.345], [8.82, 10.352, 4.609], [8.809, 1.697, 10.898], [12.996, 10.02, 11.899]], "Se": [[5.843, 9.486, 11.951], [2.443, 11.508, 3.438], [0.281, 2.292, 8.627], [7.82, 5.326, 0.683], [12.081, 14.091, 6.345], [8.826, 6.636, 7.568], [3.491, 3.863, 10.321], [9.943, 1.389, 3.87], [3.84, 0.922, 8.406], [13.075, 13.445, 2.581], [1.158, 9.605, 0.17], [4.491, 8.568, 1.86], [6.238, 9.463, 8.234], [9.506, 12.325, 3.513], [8.506, 1.573, 13.242], [14.14, 9.331, 7.668], [11.247, 4.17, 0.328], [6.398, 10.535, 4.633], [12.485, 11.756, 13.48], [3.251, 6.727, 13.182], [10.993, 3.536, 6.951], [11.325, 10.15, 10.242], [5.063, 5.503, 7.719], [5.285, 0.261, 4.944], [12.469, 6.325, 9.566], [9.532, 8.392, 3.398], [3.74, 8.271, 5.547], [2.143, 0.369, 11.806], [13.071, 6.326, 4.946], [0.888, 10.458, 11.193], [3.583, 11.74, 6.98], [1.045, 7.979, 3.537], [10.34, 3.495, 10.798], [1.437, 0.318, 5.291], [6.055, 12.43, 10.46], [3.492, 3.595, 4.78], [9.739, 4.961, 3.811], [0.427, 3.841, 12.549], [2.594, 0.828, 2.054], [12.839, 10.128, 4.457], [7.319, 3.164, 6.324], [0.514, 12.993, 8.74], [6.781, 1.834, 9.735], [12.382, 1.077, 13.163], [14.23, 5.496, 1.282], [5.883, 13.15, 1.959], [3.354, 8.587, 9.433], [12.864, 7.842, 12.902], [9.561, 10.467, 6.862], [9.291, 7.593, 12.805], [13.529, 2.73, 4.188], [6.143, 2.597, 2.118], [9.713, 14.051, 9.897], [7.51, 9.715, 1.14], [8.919, 11.625, 12.778], [3.324, 12.172, 13.986], [6.468, 6.059, 3.949], [7.428, 13.232, 6.992], [1.232, 5.901, 7.642], [6.649, 5.634, 11.484], [4.222, 3.016, 13.626]]}}, "structure_relaxed_by_dft": {"cubic_cell_side_angstrom": 14.412, "positions_angstrom": {"As": [[13.711, 8.431, 0.708], [12.562, 2.447, 1.101], [11.749, 10.122, 0.807], [0.534, 6.448, 10.101], [1.838, 5.879, 2.747], [7.109, 7.052, 13.418], [0.526, 3.203, 0.633], [5.739, 13.075, 13.961]], "Ge": [[12.051, 0.771, 4.094], [12.191, 8.549, 8.747], [12.011, 11.685, 2.863], [1.737, 0.635, 9.49], [2.457, 2.648, 12.198], [0.995, 8.837, 9.612], [3.611, 13.037, 1.905], [6.83, 10.882, 13.621], [10.579, 2.754, 13.116], [4.695, 4.832, 12.448], [10.476, 8.26, 7.044], [6.24, 8.238, 6.031], [9.087, 4.732, 6.305], [9.618, 9.474, 13.882], [11.571, 8.172, 4.886], [3.348, 7.294, 7.558], [5.917, 5.093, 1.963], [7.647, 10.57, 10.51], [5.558, 4.695, 5.645], [2.711, 3.596, 8.004], [4.415, 1.856, 3.445], [3.423, 14.191, 6.329], [3.857, 6.473, 1.291], [14.048, 0.85, 7.105], [2.392, 9.547, 2.179], [7.33, 13.989, 9.368], [11.887, 4.371, 5.018], [5.955, 11.446, 6.907], [9.808, 1.052, 6.319], [8.989, 10.42, 4.609], [8.774, 1.751, 10.975], [13.052, 9.997, 11.954]], "Se": [[5.861, 9.507, 11.96], [2.379, 11.627, 3.376], [0.647, 2.739, 9.096], [7.917, 5.514, 0.795], [11.882, 13.956, 6.14], [8.808, 6.642, 7.717], [3.388, 4.113, 10.541], [9.819, 1.403, 3.872], [3.874, 0.953, 8.373], [13.174, 13.97, 2.481], [1.277, 9.65, 0.081], [4.584, 8.695, 1.89], [6.277, 9.552, 8.236], [9.667, 12.278, 3.375], [8.403, 1.8, 13.313], [14.114, 9.424, 7.69], [11.335, 4.413, 0.173], [6.523, 10.547, 4.646], [12.502, 11.662, 13.57], [3.491, 6.685, 13.346], [10.996, 3.484, 7.124], [11.329, 10.105, 10.34], [5.209, 5.764, 7.797], [5.326, 0.247, 4.92], [12.624, 6.366, 9.642], [9.583, 8.362, 3.528], [3.749, 8.305, 5.52], [2.39, 0.327, 11.731], [13.151, 6.368, 5.01], [0.807, 10.579, 11.199], [3.626, 11.895, 6.96], [1.093, 8.034, 3.491], [10.439, 3.439, 10.833], [1.43, 0.42, 5.309], [6.002, 12.479, 10.537], [3.552, 3.609, 4.899], [9.801, 4.985, 4.057], [0.333, 3.539, 12.695], [2.749, 0.881, 2.007], [12.923, 10.071, 4.583], [7.256, 3.207, 6.446], [0.341, 13.406, 8.662], [6.712, 1.852, 9.841], [12.122, 1.033, 13.618], [0.047, 5.498, 1.186], [5.986, 13.128, 1.988], [3.341, 8.829, 9.368], [13.098, 7.794, 12.878], [9.647, 10.471, 6.908], [9.305, 7.461, 12.553], [13.454, 2.776, 4.298], [6.232, 2.716, 2.188], [9.617, 14.141, 10.018], [7.705, 9.511, 0.969], [8.984, 11.569, 12.759], [3.449, 12.259, 14.081], [6.558, 6.135, 4.055], [7.463, 13.3, 7.068], [1.31, 5.981, 7.756], [6.811, 5.38, 11.638], [4.203, 2.915, 13.81]]}}, "run_times": ["melt and quench on a learned NEP in LAMMPS, and an anneal on PET-MAD-S 1.6, 6 runs (96 to 101 atoms): 981 to 1,167 s each on 4 vCPUs (AMD EPYC).", "r²SCAN+rVV10 relaxation in VASP, 6 runs (96 to 101 atoms): 564 to 1,527 s each on 16 vCPUs (AMD EPYC, Intel Xeon).", "r²SCAN response to a field in VASP, 4 runs (96 to 101 atoms): 1,035 to 2,785 s each on 16 vCPUs (AMD EPYC, Intel Xeon).", "r²SCAN+rVV10 force constants in VASP, 4 runs (96 to 101 atoms): 397 to 857 s each on 16 vCPUs (Intel Xeon).", "r²SCAN+rVV10 elastic constants in VASP, 6 runs (96 to 101 atoms): 671 to 1,876 s each on 16 vCPUs (AMD EPYC, Intel Xeon).", "HSE06 levels in VASP, 4 runs (96 to 101 atoms): 139 to 244 s each on 16 vCPUs (AMD EPYC, Intel Xeon).", "r²SCAN optical spectrum in VASP, 4 runs (96 to 101 atoms): 354 to 912 s each on 16 vCPUs (AMD EPYC, Intel Xeon)."]}